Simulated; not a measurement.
{"formula": "Ru2Sb3As", "space_group": "Pm", "property": "relaxed structure and formation energy", "method": {"name": "r²SCAN", "program": "dft", "known_error": "On compounds other than oxides and halides in our tests, it missed measured formation enthalpies by 0.06 eV per atom and volumes by 1.6% on average. Its competing phases and elements may have used any of our builds. Put on one zero, their energies agreed within 0.13 meV per atom in nine of ten, but about one magnetic run in fifty ended in another state."}, "notes": ["A learned potential took the relaxation's first steps, and DFT finished it. No distortion of lower symmetry was looked for, except any that an order of spins or orbitals brings, so the crystal may be unstable against one.", "The values with spin–orbit coupling rest on a further run, with no atom moved. All the others leave it out.", "The hull is built from a list of measured and predicted phases of these elements, in the same method. Most of those were relaxed by a learned potential and then loosely by DFT, which in a few left the potential's cell as it was.", "In our tests the cohesive energies of 22 transition metals missed by 0.4 eV per atom on average, and a compound carries its elements' errors in proportion.", "A label such as Ru1 counts that element's sites, in the structure's order.", "Our list of phases has no other structure of this formula, so none was compared."], "caution": "Some of these results are doubtful; see the notes after them.", "structure": {"cell": {"a": 5.848, "b": 3.167, "c": 6.598, "beta": 91.24}, "sites": [["Ru", "1a", 0, 0, 0], ["Ru", "1b", 0.4784, 0.5, 0.4829], ["Sb", "1a", 0.1669, 0, 0.6357], ["Sb", "1a", 0.8023, 0, 0.3508], ["Sb", "1b", 0.6572, 0.5, 0.8593], ["As", "1b", 0.2995, 0.5, 0.1331]], "relaxed_in": "r²SCAN", "before_relaxation": {"source": "a calculated one from the Open Quantum Materials Database", "space_group": "Pm", "cell": {"a": 5.885, "b": 3.174, "c": 6.618, "beta": 91.3}, "sites": [["Ru", "1a", 0, 0, 0], ["Ru", "1b", 0.4784, 0.5, 0.483], ["Sb", "1a", 0.1668, 0, 0.6371], ["Sb", "1a", 0.8015, 0, 0.3496], ["Sb", "1b", 0.6568, 0.5, 0.8589], ["As", "1b", 0.3001, 0.5, 0.1348]]}}, "values": {"formation_energy_eV_per_atom": -0.29, "energy_above_hull_meV_per_atom": 37, "cohesive_energy_eV_per_atom": 4.14, "band_gap_eV": 0.1, "gap_is_direct": false, "least_direct_gap_eV": 0.6, "density_g_per_cm3": 8.73, "volume_Å3_per_atom": 20.36, "magnetic_order": "none", "formation_energy_with_spin_orbit_eV_per_atom": -0.288, "band_gap_with_spin_orbit_eV": 0.1, "least_direct_gap_with_spin_orbit_eV": 0.56, "dimensions_of_bonding": 3, "is_polar": true, "nearest_neighbours_Å": {"Ru–As": 2.51, "Ru–Sb": 2.61}, "neighbours": {"Ru1": "2 As at 2.51 Å, 4 Sb (2 at 2.61 and 2 at 2.70 Å) and 2 Ru at 3.17 Å", "Ru2": "1 As at 2.51 Å, 5 Sb (4 at 2.63 and 1 at 2.67 Å) and 2 Ru at 3.17 Å", "Sb1": "3 Ru (1 at 2.61 and 2 at 2.63 Å) and 3 Sb (1 at 2.81 and 2 at 3.17 Å)", "Sb2": "3 Ru (1 at 2.61 and 2 at 2.63 Å) and 3 Sb (1 at 2.81 and 2 at 3.17 Å)", "Sb3": "3 Ru (1 at 2.67 and 2 at 2.70 Å), 1 As at 2.79 Å and 2 Sb at 3.17 Å", "As": "3 Ru at 2.51 Å and 1 Sb at 2.79 Å"}, "lowest_mixture_of_other_formulas": [{"formula": "RuSb2", "space_group": "Pnnm", "share_of_atoms": 0.75, "formation_energy_eV_per_atom": -0.286, "structure_is_from": "the Materials Project"}, {"formula": "RuAs2", "space_group": "Pnnm", "share_of_atoms": 0.25, "formation_energy_eV_per_atom": -0.451, "structure_is_from": "the Materials Project"}], "energy_above_that_mixture_meV_per_atom": 37}, "notes_on_the_results": {"notes": ["With a gap as narrow as this crystal's, r²SCAN can put the wrong valley lowest, as it does in Ge.", "The formation energy is relative to hcp Ru, rhombohedral Sb and black As (not its usual form).", "No moments survive from a start with parallel spins.", "The band gap is indirect, from the zone-boundary point k = (0.5, 0.5, −0.5) to a point near k = (0, 0.28, 0). The least direct gap lies at a point near k = (0.04, 0.25, −0.3). Here k is in the reciprocal axes of the conventional cell.", "In r²SCAN, a gap as narrow as this crystal's is often half the real one, or less."]}, "run_times": {"relaxation_and_ground_state": ["The learned potential PET-MAD, first guess at the structure, which DFT may not use (6 atoms): 10 s on 4 vCPUs (AMD EPYC).", "r²SCAN single point, 6 runs (6 atoms): from 6 s (96 k-points) to 19 s (384 k-points) on 4 vCPUs (AMD EPYC), summing to 70 s.", "r²SCAN relaxation (6 atoms, 150 k-points, 6 steps): 22 s on 4 vCPUs (AMD EPYC).", "r²SCAN single point with band energies (6 atoms, 192 k-points, bands at 266 k-points): 9 s on 16 vCPUs (AMD EPYC).", "r²SCAN single point with band energies, 2 runs (6 atoms, 192 k-points): 11 s (bands at 10 k-points) and 12 s (bands at 40 k-points) on 4 vCPUs (AMD EPYC).", "r²SCAN+SOC single point with band energies (6 atoms, 96 k-points, bands at 15 k-points): 10 s on 16 vCPUs (AMD EPYC).", "Together these used 13 vCPU-minutes."]}}